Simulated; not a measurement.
{"property": "adsorption energy", "adsorbate": "AlH3(NMe3)", "adsorbate_name": "trihydrido(trimethylamine)aluminium", "adsorbate_formula": "C3H12AlN", "surface": "bare CoSi₂(111), ending in a Si–Co–Si trilayer", "series": ["Adsorption of compounds of Al on bare CoSi₂(111), ending in a Si–Co–Si trilayer, changing the ligands", "Adsorption of AlH3(NMe3) on bare silicides and aluminides, changing the compound"], "definition": "The energy of the slab with one adsorbate, less those of the relaxed clean slab and the free adsorbate, so that a negative one means binding. It has no zero-point, thermal or spin–orbit term.", "method": "Plane-wave PAW DFT, with a dipole correction and Gaussian smearing of 0.2 eV, extrapolated to none. r²SCAN+rVV10 relaxed the slabs at a cutoff of 570 eV with a shifted 3×3 mesh. rev-vdW-DF2 and vdW-DF2 each relaxed the lowest structure and its references again, with no search of its own (so a looser form may be lower in it) and with the slab scaled to its own lattice, at 510 eV (570 for vdW-DF2). The free adsorbate is in a box, at Γ with 0.01 eV of smearing, relaxed from a conformer that the learned potential OrbMol chose. The DFT code's cutoffs are the middle of a smooth edge, and its single points have its search for lower electronic states. The slab's runs have no spin.", "slab": "The slab was cut from the bulk crystal, with 3 Si–Co–Si trilayers. The lowest is held at the bulk's places. Its cell has 54 Si and 27 Co, and one adsorbate on one side, which is 0.91 per nm².", "search": "The learned potential PET-MAD with D3 and another learned potential proposed poses from 240 starts and 48 further moves. DFT took a few steps in 17 trials, and went on to relax 6. The search was for the whole molecule, and didn't look for its reactions, whose products may lie much lower. Starts were put in contact, so a barrier may lie between the gas and a structure here.", "known_errors": "This sort of face wasn't checked against measurements. On others r²SCAN+rVV10 mostly bound small adsorbates too strongly, with mean errors of 23% for atoms, radicals and CO on bare metals, 31% for other molecules there and 41% on bare conducting compounds. Against the RPA on its own structures, on Cu, Ru, Mo and TiN, r²SCAN+rVV10 bound molecules more strongly by 0.42 eV on average (44%, in 38 cases), and atoms and radicals by 0.45 eV (12%, in 17). rev-vdW-DF2 did so by 21% and 13%. In 70 random cases, two searches that were at least as thorough as this one differed by over 0.05 eV in five (by up to 1.2 eV, or about 50%), and in a sixth only one of them found a minimum with the molecule whole. So a lower structure is missed in a few per cent or more. In 25 cases, 1.3 to 2 times the area moved the energy by 0.02 eV on average (1%), and 0.19 at most. On ten metallic faces two more held layers moved CO's and O's energies by 0.06 eV on average (2%), and by 0.13 at most.", "adsorption_energy_eV": {"r²SCAN+rVV10": -2.01, "rev-vdW-DF2": -1.48, "vdW-DF2": null}, "why_null": {"vdW-DF2": "It didn't keep this form in that functional. It is split into C3H10AlN (bonded to the surface's Co and Si) and 2 × H (bonded to the surface's Si). Within the adsorbate 2 Al–H bonds opened."}, "agreement": "The 2 functionals agree on the sign. They span 0.53 eV, or 26% of r²SCAN+rVV10's value.", "lower_product_from_another_start": {"about": "So in r²SCAN+rVV10 the whole adsorbate is at best metastable. The barrier to this wasn't calculated and may be high, and other products may lie lower.", "binding": "It is split into C3H11AlN (bonded to the surface's Co and Si) and H (bonded to the surface's Co). Within the adsorbate 1 Al–H bond opened.", "energy_from_the_same_zero_eV": {"r²SCAN+rVV10": -2.94, "rev-vdW-DF2": -2.41, "vdW-DF2": -1.09}}, "log10_of_the_desorption_rate_per_s": {"about": "Only an estimate, which takes the binding energy for the barrier. Its prefactor of 1e16 per second is assumed, and could be off by two or three powers of ten. Each 0.1 eV of error in the energy is about another, and r²SCAN+rVV10 mostly binds too strongly, so the true rate is probably higher, and may lie outside the range. A reaction may come first.", "150 °C": {"r²SCAN+rVV10": -8, "range_over_the_functionals": [-8, -2]}, "300 °C": {"r²SCAN+rVV10": -2, "range_over_the_functionals": [-2, 3]}}, "in_r²SCAN+rVV10": {"geometry": {"about": "A bond here is a distance within 0.4 Å of the sum of two covalent radii, or 0.3 Å with H.", "binding": "Its Al is bonded to 1 Co and 3 Si of the surface; 3 of its H are each bonded to 1 Si of the surface.", "bonds_to_the_surface": {"adsorbate Al (which had bonds to 3 H and 1 N) to surface Co": {"ang": [2.25], "bond_index_ICOBI": [0.34]}, "adsorbate H (which had bonds to 1 Al) to surface Si": {"ang": [1.63, 1.63, 1.65], "bond_index_ICOBI": [0.5, 0.5, 0.48]}, "adsorbate Al (which had bonds to 3 H and 1 N) to surface Si": {"ang": [2.61, 2.61, 2.61], "bond_index_ICOBI": [0.33, 0.33, 0.32]}}, "height_of_its_lowest_Al_over_the_outermost_Si_ang": 1.4, "its_most_changed_bonds_free_and_adsorbed_ang": {"Al–H": [[1.602, 1.87], [1.603, 1.867], [1.601, 1.845]], "Al–N": [[2.04, 2.009]], "C–N": [[1.476, 1.486], [1.476, 1.485], [1.476, 1.485]]}, "largest_move_in_the_slab_but_for_H_ang": {"Co": 0.22}, "shortest_distance_to_its_periodic_images_ang": 7.06}, "parts_of_the_energy_eV": {"straining_the_slab": 0.13, "straining_the_adsorbate": 1.5, "joining_the_two_in_those_shapes": -3.64}, "rVV10's_term_within_the_whole_eV": -0.46, "bader_charges_e": {"net_on_the_adsorbate's_atoms": -0.09, "at_its_closest_bonds_before_and_after": {"surface Co": [-1.02, -1.69], "adsorbate H (which had bonds to 1 Al)": [-0.78, -0.8], "adsorbate Al (which had bonds to 3 H and 1 N)": [2.32, 2.29], "surface Si": [0.41, 0.77]}}, "dipole_of_the_free_adsorbate_debye": 5.29, "work_function_clean_and_covered_eV": [5.33, 2.8], "d_band_centre_of_the_clean_site_from_the_fermi_level_eV": {"Co": -1.28}, "other_relaxed_structures": [{"binding": "No atom of it is within bonding distance of the surface, and it has no ordinary hydrogen bond.", "energy_from_the_same_zero_eV": -0.26}], "structure": {"about": "In Å, from the slab's nearest atom, with z along the outward normal.", "cell_ang": [[11.259, 0.0, 0.0], [-5.629, 9.75, 0.0], [0.0, 0.0, 29.0]], "adsorbate": ["Al 1.88 1.08 1.44", "H 0.26 0.17 1.60", "H 3.51 0.17 1.60", "H 1.89 2.92 1.62", "C 3.09 1.70 3.97", "N 1.88 1.02 3.45", "C 1.87 -0.40 3.90", "C 0.66 1.70 3.96", "H 3.98 1.20 3.59", "H 3.09 2.74 3.63", "H 3.08 1.67 5.06", "H 2.76 -0.90 3.51", "H 1.87 -0.44 4.99", "H 0.99 -0.90 3.50", "H 0.66 1.67 5.05", "H 0.66 2.74 3.62", "H -0.22 1.20 3.57"], "nearest_atoms_of_the_slab": ["Si 0.00 0.00 0.00", "Si 3.77 0.00 0.00", "Si 1.88 3.26 0.01", "Co 1.88 1.08 -0.81", "Co -1.87 1.09 -0.62", "Co 5.64 1.09 -0.62", "Co 0.01 -2.17 -0.62", "Co 3.76 -2.17 -0.62", "Co 3.76 4.34 -0.62", "Co 0.01 4.34 -0.61", "Si 1.89 -1.12 -1.37", "Si -0.02 2.18 -1.38", "Si 3.79 2.18 -1.37", "Si -1.89 -1.10 -1.37", "Si 5.67 -1.10 -1.36"]}}, "as_the_other_functionals_relaxed_it": {"rev-vdW-DF2": {"lattice_longer_by_percent": 0.8, "bond_from_its_Al_to_Co_ang": 2.29}}, "orbital_levels_from_the_vacuum_eV": {"about": "An empty level within 1.2 eV of the vacuum is left out.", "r²SCAN+rVV10": {"free_adsorbate": {"highest_filled": -6.37}}}, "runs_below": "They are those on the slab with its adsorbate, and any that ran out of memory. The references' had like inputs, and are left out with their warnings. The first steps were stopped after six on purpose, which the DFT code can call a failure.", "run_times": ["relaxations with a learned potential, and not DFT (98 atoms): 18 s on one shared H100.", "search for poses with the learned potential PET-MAD-S 1.6.0 and D3 (98 atoms): 1,851 s on 16 vCPUs (AMD EPYC).", "r²SCAN+rVV10 first steps from several poses in the DFT code, 5 runs (98 atoms): 816 to 1,856 s each on 8 vCPUs (AMD EPYC, Intel Xeon).", "r²SCAN+rVV10 relaxation, 6 runs (98 atoms): 186 to 2,702 s each on 8 vCPUs (AMD EPYC).", "r²SCAN+rVV10 single point, 3 runs (98 atoms): 322 to 453 s each on 8 vCPUs (AMD EPYC).", "rev-vdW-DF2 relaxation, 2 runs (98 atoms): 242 to 397 s each on 8 vCPUs (AMD EPYC).", "rev-vdW-DF2 single point, 2 runs (98 atoms): 92 to 99 s each on 8 vCPUs (AMD EPYC).", "vdW-DF2 relaxation, 2 runs (98 atoms): 926 to 1,057 s each on 8 vCPUs (AMD EPYC).", "vdW-DF2 single point, 2 runs (98 atoms): 91 to 152 s each on 8 vCPUs (AMD EPYC)."]}